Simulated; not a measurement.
{"formula": "FeRhIr2", "space_group": "P4/mmm", "property": "Mössbauer parameters", "of": {"nucleus": "193Ir"}, "method": {"name": "r²SCAN", "program": "dft", "known_error": "These runs use the DFT code's usual PAW data, as the ground state did."}, "notes": ["The hyperfine field rests on the calculated magnetic order, leaves out its orbital and dipolar parts, which can be as large, and isn't given as a value. It has hardly been tested at this nucleus, and may be several times off.", "Spin–orbit coupling is left out, which can move the gradients at and beside Ir. In our tests it moved some heavy elements' by next to nothing, and Bi's in Bi₂Se₃ by over half.", "The gradients are those of the magnetic state, whose order, uneven filling of the orbitals or slight distortion can give a site a gradient or an asymmetry that the structure's symmetry forbids.", "The remaining notes are on the crystal's structure and ground state.", "r²SCAN puts the magnetic metals Cr, Fe and Co too low in energy beside many of their compounds, so one that has been made can seem unstable, most of all where that element is among its competing phases.", "r²SCAN can give a metal moments that are too large, or that the real one lacks, and can choose the wrong order."], "values": {"sites": {"Ir": {"isomer_shift_mm_per_s": 0.56, "quadrupole_splitting_mm_per_s": 0.76, "Vzz_1e21_V_per_m2": 4.95, "asymmetry": 0, "Vzz_axis": "along c", "contact_hyperfine_field_T": null}}}, "structure": {"cell": {"a": 2.712, "c": 7.381}, "sites": [["Fe", "1a", 0, 0, 0], ["Rh", "1b", 0, 0, 0.5], ["Ir", "2h", 0.5, 0.5, 0.2402]], "relaxed_in": "r²SCAN", "starting_structure": "a calculated one from the Alexandria database"}, "ground_state": {"method": "r²SCAN", "program": "dft", "energy_above_hull_meV_per_atom": 53, "magnetic_order": "antiferromagnetic"}, "notes_on_the_results": {"notes": ["The parameters are for atoms at rest. Velocities are for the γ ray of 73 keV. The splitting has the sign of eQVzz, for the ground level's tabulated quadrupole moment Q of +751 mb (Stone, IAEA, INDC(NDS)-0833, 2021).", "At Ir the calculation gives a contact hyperfine field of zero.", "By Löwdin's projections in the DFT code, Ir's d orbitals hold 7.96 electrons, and dxy + dx²−y² − (dxz + dyz)/2 − dz² is −0.07, with z along the axis of Vzz. These counts move charge from anions to cations, so they compare only between sites with like neighbours, and to about 0.03 electron. A positive imbalance makes Vzz more positive, but uneven p orbitals, which aren't counted, often outweigh it.", "The isomer shift is against Ir metal, from the density at the nucleus by a straight line that is fitted to the measured shifts of 7 sites. So few sites make the known error itself unsure, and five of them are complex ions, which we calculated in salts of our own choice."]}, "run_times": {"this_property": ["r²SCAN single point with electric field gradients (8 atoms, 3,584 k-points, spin-polarised): 42 s on 16 vCPUs (Intel Xeon).", "r²SCAN single point with electric field gradients on a coarser k-mesh as a check (8 atoms, 1,690 k-points, spin-polarised): 2.3 min on 4 vCPUs (Intel Xeon).", "r²SCAN single point (8 atoms, 810 k-points, spin-polarised): 56 s on 4 vCPUs (Intel Xeon).", "Together these used 24 vCPU-minutes."]}}